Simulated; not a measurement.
{"step": "CNC(CH3)NC* → CNC(CH2)NC* + H*", "face": "Co(0001)", "about": "Part of a network of reactions for the thermal atomic layer deposition of Co on itself. The slab was cut from the crystal at rev-vdW-DF2's lattice (a = 2.478, c = 4.003 Å), and is 6.0 Å thick, with its lowest 50% of atoms held. It's a magnet in rev-vdW-DF2, with up to 1.7 μB on an atom, and the learned potentials that proposed its structures take no spin. In rev-vdW-DF2's tests of this slab with Cl, CO and an adatom, a finer k-mesh than the energies' moved an energy of adsorption by up to 0.02 eV (1.2%), a wider cell (where the site was the same) by 0.01 eV (0.7%), and more held layers by 0.02 eV (0.9%), where the percentages are of those energies' mean size. r²SCAN+rVV10 makes the clean slab a stronger magnet than rev-vdW-DF2 does (1.80 μB an atom against 1.67), and can stand apart on it: counted from CH₄ and H₂, it puts a C atom 0.67 eV higher, against at most 0.13 on the pure metals without spin.", "method": "Plane-wave PAW DFT in our DFT code. rev-vdW-DF2 made the structures and vibrations, from starts that learned potentials proposed, and r²SCAN+rVV10, optB88-vdW and RPBE are single points on those structures. optB88-vdW is close kin to rev-vdW-DF2, so their agreement shows little, and RPBE has no dispersion, so it binds large fragments too weakly. A star marks what is adsorbed. Each fragment is alone in its cell on a clean face, where a film that grows is crowded and rough. Energies are electronic, with no zero-point energy unless they say so. The slab is Co64, with its lowest 32 atoms held, in a cell of 0.85 nm² by 22.5 Å, with a dipole correction. Its k-mesh is 2×2 shifted for structures and 3×3 shifted for energies, which are extrapolated from a Gaussian smearing of 0.2 eV. Each energy had a search for lower electronic states. rev-vdW-DF2's also tested for a magnet, and the other methods have spin only where it found one. Wavenumbers are with the slab held still, so by the reduced mass the stretch of a bond to one of its atoms is too low, by up to about half where that atom is much the lighter. Reactants and products are each at their lowest found, and apart, from runs that aren't among those timed here. Atoms count as bonded within 1.22 times the sum of their covalent radii plus 0.1 Å, and hollows of different stacking aren't told apart.", "search": "The learned potential PET-MAD began 18 scans and 40 guesses with the bonds half made, and refined the lowest, which it also tried at 24 other places. Another learned potential climbed from 32 copies of the lowest tops. DFT tried 2 of the lowest paths, and a lower one may exist. Moves between sites and conformers are taken to be faster than the step. One calculator jumped between all these structures, which is the likely cause of any warning on its trajectory's energy.", "known_errors": ["Against 15 barriers of small molecules on Ru, Rh, Ir and NiAl, derived from measurements (three are those of functionals that match molecular beams, one of them RPBE), the mean absolute error was 0.41 eV (46% of the mean size) in rev-vdW-DF2, 0.50 (55%) in r²SCAN+rVV10, 0.35 (39%) in optB88-vdW and 0.16 (18%) in RPBE. On average rev-vdW-DF2 put the 7 from the gas 0.56 eV (77%) too low, the 5 splittings on the surface 0.29 eV (31%) too low and the 3 recombinations 0.28 eV (22%) too high. In rev-vdW-DF2, 29 differences between them of over 0.2 eV (0.87 on average) were 58% off, and 86% had the right sign. So rev-vdW-DF2 missed our pass mark (0.2 eV and 25%, with differences under 50% off and 85% right in sign). RPBE met it. Trends between faces are barely tested. No measured case had a halogen, a precursor or a large ligand, or was on Mo or a silicide.", "A random 162 steps were searched again on PET-MAD alone, about three times as hard and from another seed. In rev-vdW-DF2 its top was over 0.1 eV lower (about 14% of a typical barrier) in 24, and that much higher in 11. Only 10 of the lower ones were converged saddles that lead to the products, and those were at most 0.5 eV lower.", "As a test of the program alone, VASP made r²SCAN+rVV10 single points on the same structures for 1099 steps of smaller fragments without spin. Its barriers differed from our DFT code's by a mean 0.004 eV (0.6% of their mean size), and by at most 0.03."], "outcome": "The top is a saddle that was converged on DFT's forces, with a negative curvature along its mode. DFT relaxations from its two sides gave the structures before and after it. Those could stop at 0.05 eV/Å, so either may be a shelf and no true minimum.", "top_above_the_reactants_eV": {"rev-vdW-DF2": 1.38, "r²SCAN+rVV10": 1.53, "optB88-vdW": 1.55, "RPBE": 2.1, "range": "0.72 eV, 44% of their mean size (0.17 eV without RPBE)"}, "reaction_energy_eV": {"rev-vdW-DF2": 0.61, "r²SCAN+rVV10": 0.6, "optB88-vdW": 0.64, "RPBE": 0.74, "range": "0.14 eV, 22% of their mean size (0.04 eV without RPBE)", "signs": "agree"}, "rates": {"about": "By transition-state theory, at kT/h over the highest in free energy of the top and the two sides, with no tunnelling, diffusion or count of equivalent paths. Where two fragments meet, a constant is per site, and is to be multiplied by both coverages. The adsorbate's atoms vibrate harmonically on a rigid slab, with imaginary modes and those under 50 cm⁻¹ raised to that, which understates the entropy of what is loosely bound.", "°C": [200, 300, 400], "forward": {"rev-vdW-DF2_zero_point_change_to_the_top_eV": -0.16, "rev-vdW-DF2_prefactor_over_the_top_at_300_°C_per_s": "3.7e+11", "log10_rate_constant_per_s": {"rev-vdW-DF2": [-1.5, 0.8, 2.4], "r²SCAN+rVV10": [-3.1, -0.5, 1.3], "optB88-vdW": [-3.3, -0.7, 1.1], "RPBE": [-9.2, -5.5, -3.0], "range": [7.7, 6.3, 5.4], "range_without_RPBE": [1.8, 1.5, 1.3]}}, "backward": {"rev-vdW-DF2_zero_point_change_to_the_top_eV": -0.03, "rev-vdW-DF2_prefactor_over_the_top_at_300_°C_per_s": "1.2e+12", "log10_rate_constant_per_s": {"rev-vdW-DF2": [4.2, 5.6, 6.6], "r²SCAN+rVV10": [2.5, 4.2, 5.4], "optB88-vdW": [2.6, 4.3, 5.5], "RPBE": [-2.1, 0.4, 2.1], "range": [6.3, 5.2, 4.5], "range_without_RPBE": [1.7, 1.4, 1.2]}}}, "in_rev-vdW-DF2": {"apart": {"CNC(CH3)NC*": "C to 3 Co (×2)", "CNC(CH2)NC*": "C to 3 Co (×2)", "H*": "H to 3 Co"}, "along_the_path": {"before": {"eV_against_the_top_on_the_structures_mesh": -1.37, "parting_C4–H7_Å": 1.1, "bonded": "C to 3 Co (×2)"}, "top": {"eV_against_the_top_on_the_structures_mesh": 0.0, "parting_C4–H7_Å": 1.53, "bonded": "C to 3 Co (×2); N to 1 Co (×2); C to 1 Co; H to 1 Co"}, "after": {"eV_against_the_top_on_the_structures_mesh": -0.54, "parting_C4–H7_Å": 2.42, "bonded": "C to 3 Co (×2); N to 1 Co (×2); C to 1 Co; H to 3 Co"}}, "at_the_top": {"bonds_to_the_slab_Å": {"C1–Co(s)": [1.87, 1.87, 1.95], "N2–Co(s)": [2.04], "C4–Co(s)": [2.21], "H7–Co(s)": [1.55], "N8–Co(s)": [2.05], "C9–Co(s)": [1.87, 1.87, 1.95]}, "own_bonds_Å": {"C1–N2": 1.33, "N2–C3": 1.39, "C3–C4": 1.46, "C4–H5": 1.09, "C4–H6": 1.09, "C3–N8": 1.39, "N8–C9": 1.33}, "bader_charge_e": -1.34, "bader_charges_e": {"C1": 0.07, "N2": -1.09, "C3": 0.72, "C4": -0.09, "H5": 0.07, "H6": 0.07, "H7": -0.06, "N8": -1.09, "C9": 0.07}, "work_function_eV": {"clean": 5.21, "with_it": 4.89}, "d_band_centre_of_the_bonded_atoms_when_clean_eV": -1.39, "moment_of_the_cell_μB": {"clean": 106.89, "with_it": 103.07}, "largest_move_of_a_slab_atom_Å": 0.2, "wavenumbers_cm-1": "982i 125 181 196 274 279 341 397 425 470 485 494 573 604 692 802 832 1013 1086 1188 1232 1246 1272 1398 1783 3006 3085", "structure_Å": "C1 0.00 0.00 1.25; N2 -0.95 -0.61 1.95; C3 -0.93 -2.00 2.05; C4 -2.16 -2.71 2.39; H5 -1.97 -3.66 2.92; H6 -2.89 -2.08 2.89; H7 -3.18 -3.36 1.46; N8 0.27 -2.71 1.97; C9 1.27 -2.19 1.25; Co(s) -1.29 -0.67 -0.06; Co(s) 1.33 -0.69 0.13; Co(s) 0.07 1.46 0.09; Co(s) -2.44 -2.86 0.20; Co(s) 0.04 -2.96 -0.05; Co(s) 2.57 -2.86 0.09"}}, "run_times": ["a search for a fragment's poses with the learned potential PET-MAD (73 atoms): 510 s on 16 vCPUs (AMD EPYC).", "a search for a step's saddles with the learned potential PET-MAD (73 atoms): 1,500 s on 16 vCPUs (Intel Xeon).", "rev-vdW-DF2 search for a saddle and its ends in our DFT code, with the learned potential PET-MAD choosing the steps (73 atoms): 1,246 s on 16 vCPUs (Intel Xeon).", "rev-vdW-DF2 relaxation of a slab in our DFT code (64 atoms): 82 s on 16 vCPUs (Intel Xeon).", "rev-vdW-DF2 single point on a slab in our DFT code, with a search for lower electronic states, 3 runs (64 to 73 atoms): 138 to 294 s each on 16 vCPUs (AMD EPYC, Intel Xeon).", "r²SCAN+rVV10 single point on a slab in our DFT code, with a search for lower electronic states, 2 runs (64 to 73 atoms): 241 to 258 s each on 16 vCPUs (AMD EPYC).", "optB88-vdW single point on a slab in our DFT code, with a search for lower electronic states, 2 runs (64 to 73 atoms): 277 to 330 s each on 16 vCPUs (Intel Xeon).", "RPBE single point on a slab in our DFT code, with a search for lower electronic states, 2 runs (64 to 73 atoms): 124 to 318 s each on 16 vCPUs (AMD EPYC).", "searches for saddles and their ends with a learned potential, and not DFT (73 atoms): 25 s on one shared H100.", "rev-vdW-DF2 force constants of an adsorbate by finite differences in our DFT code, 2 runs (73 atoms): 1,035 to 1,215 s each on 16 vCPUs (Intel Xeon)."]}